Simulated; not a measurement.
{"formula": "FeCr2O4", "space_group": "Fd-3m", "property": "the elastic constants, and the bulk, shear and Young's moduli", "method": {"name": "small strains, starting from the crystal as relaxed in AM05", "program": "VASP 6.6.1", "run_in": "AM05", "as_run": ["VASP strained the relaxed crystal, in AM05."], "in_general": "The cell is strained slightly along each independent direction, its atoms are relaxed, and the elastic constants are read from the stresses, in the ground state's own method and magnetic order. The moduli are Hill's means for a dense polycrystal at 0 K. They say how a perfect crystal gives at first, and nothing of when it yields or breaks. Our DFT code, VASP or ABINIT gives the forces and stresses, and our own scripts fit the constants to them. Outside our DFT code they also relax the atoms, and they correct VASP's stress for its cutoff.", "caveats": ["The ground state's runs didn't search the filling of the open d or f shell, so a state of lower energy, perhaps with a gap, may have been missed."]}, "notes": ["VASP strained the relaxed crystal, in AM05."], "structure": {"origin_choice": 2, "cell": {"a": 8.261}, "sites": [["Fe", "8a", 0.125, 0.125, 0.125], ["Cr", "16d", 0.5, 0.5, 0.5], ["O", "32e", 0.2603, 0.2603, 0.2603]], "relaxed_in": "AM05", "starting_structure": "a measured one from the Crystallography Open Database"}, "values": {"bulk_modulus_in_GPa": 190, "shear_modulus_in_GPa": 59, "Young's_modulus_in_GPa": 161}, "notes_on_the_results": {"notes": ["Elastic constants in GPa (atoms relaxed under strains of about 2%, averaged over magnetic domains): C₁₁ = 257, C₁₂ = 156, C₄₄ = 66.2.", "A polycrystal, by Hill's mean: bulk modulus 190 GPa, shear modulus 59.4 GPa, Young's modulus 161 GPa, Poisson's ratio 0.36."]}, "run_times": {"this_calculation": ["The learned potential PET-OMat, finite-difference Hessian to precondition DFT's relaxation, 5 runs (14 atoms): 10 to 12 s each on 4 vCPUs (AMD EPYC), summing to 55 s.", "VASP, AM05 relaxation in a fixed cell for the elastic constants, 5 runs (14 atoms, 10×10×10 k-mesh, spin-polarised): from 25 min (3 steps) to 2.4 h (5 steps) on 16 vCPUs, summing to 7.6 h.", "Together these used 122 vCPU-hours."]}}